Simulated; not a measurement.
{"formula": "V3ZnC", "space_group": "Cmcm", "property": "magnetic ground state among collinear orders", "method": {"name": "r²SCAN", "program": "dft", "known_error": "On metals of V to Ni other than oxides and halides in our tests, it told rightly whether a magnet has a net moment or is an antiferromagnet in 82 of 96, made strong magnets' net moments 14% too large on average, and gave moments to 13 of 22 that have no magnetic order. Its competing phases and elements may have used any of our builds. Put on one zero, their energies agreed within 0.13 meV per atom in nine of ten, but about one magnetic run in fifty ended in another state."}, "notes": ["The moments are spins alone, and a site's is that within a sphere whose radius is about 0.4 of its atom's shortest bond.", "A label such as V1 counts that element's sites, in the structure's order.", "Plain r²SCAN's moments in the antiferromagnetic metals that we tested were about right where the measured ones are large, but 1 to 2 μB too high where those are about 2 μB or less. Plain r²SCAN also gives moments, small or large, to many metals that have no magnetic order."], "caution": "Some of these results are doubtful; see the notes after them.", "structure": {"cell": {"a": 2.883, "b": 10.168, "c": 8.144}, "sites": [["V", "4c", 0, 0.0353, 0.25], ["V", "8f", 0, 0.369, 0.0301], ["Zn", "4c", 0, 0.7512, 0.25], ["C", "4a", 0, 0, 0]], "relaxed_in": "r²SCAN", "starting_structure": "a calculated one from the Alexandria database"}, "values": {"magnetic_order": "antiferromagnetic", "kind_of_order_is_decided_in_this_method": false, "net_moment_μB_per_formula_unit": 0.0, "site_moments_μB": {"V1": [0.48, -0.48]}, "list_of_orders": [{"order": "the ground state's order (spins opposed in all of the V1–V1 pairs at 2.88 Å)", "energy_meV_per_magnetic_atom": -1.3}, {"order": "no moments", "energy_meV_per_magnetic_atom": 0}]}, "ground_state": {"method": "r²SCAN", "program": "dft", "energy_above_hull_meV_per_atom": 60}, "notes_on_the_results": {"notes": ["By their coarse meshes of k-points, the list's energies can be several meV off.", "The magnetic order is undecided, since the lowest states are too close to rank with confidence. The values are for one of them. Spins are opposed in all of the V1–V1 pairs at 2.88 Å and in all at 4.13 Å. The spins form alternating (112) layers, 2.3 Å apart. DFT often gives a metal weak moments that the real one lacks, so this one's may not be real.", "This is the lowest state found from 11 collinear starts. The list's distances and energies, per magnetic atom, are from rougher runs with fewer k-points, on the structure relaxed from parallel spins. With the two compared states relaxed and with the full k-points, this state lies 1.8 meV per magnetic atom below the state without moments. The atoms that count as magnetic here are 1/3 of the V."]}}